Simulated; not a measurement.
{"step": "CH2CHCC* → CHCHCC* + H*", "face": "Al₃Ta(110)", "about": "Part of a network of reactions for the thermal atomic layer deposition of Al3Ta on itself. The slab was cut from the crystal at rev-vdW-DF2's lattice (a = 3.846, c = 8.550 Å), and is 8.1 Å thick, with its lowest 57% of atoms held and Al outermost. In rev-vdW-DF2 it had the lowest surface energy of 23 endings of 9 low-index faces that aren't polar, each in its smallest cell, at chemical potentials midway between those of the film's equilibria with its two neighbouring solids. In rev-vdW-DF2's tests of this slab with Cl, CO and an adatom, a finer k-mesh than the energies' moved an energy of adsorption by up to 0.01 eV (0.7%), a wider cell (where the site was the same) by 0.01 eV (0.6%), and more held layers by 0.04 eV (2.3%), where the percentages are of those energies' mean size.", "method": "Plane-wave PAW DFT in our DFT code. rev-vdW-DF2 made the structures and vibrations, from starts that learned potentials proposed, and r²SCAN+rVV10, optB88-vdW and RPBE are single points on those structures. optB88-vdW is close kin to rev-vdW-DF2, so their agreement shows little, and RPBE has no dispersion, so it binds large fragments too weakly. A star marks what is adsorbed. Each fragment is alone in its cell on a clean face, where a film that grows is crowded and rough. Energies are electronic, with no zero-point energy unless they say so. The slab is Al66Ta18, with its lowest 48 atoms held, in a cell of 1.40 nm² by 25 Å, with a dipole correction. Its k-mesh is 2×2 shifted for structures and 3×3 for energies, which are extrapolated from a Gaussian smearing of 0.2 eV. Each energy had a search for lower electronic states. rev-vdW-DF2's also tested for a magnet, and the other methods have spin only where it found one. Wavenumbers are with the slab held still, so by the reduced mass the stretch of a bond to one of its atoms is too low, by up to about half where that atom is much the lighter. Reactants and products are each at their lowest found, and apart, from runs that aren't among those timed here. Atoms count as bonded within 1.22 times the sum of their covalent radii plus 0.1 Å, and hollows of different stacking aren't told apart.", "search": "The learned potential PET-MAD began 18 scans and 40 guesses with the bonds half made, and refined the lowest, which it also tried at 24 other places. Another learned potential climbed from 32 copies of the lowest tops. DFT tried 4 of the lowest paths, and a lower one may exist. Moves between sites and conformers are taken to be faster than the step. One calculator jumped between all these structures, which is the likely cause of any warning on its trajectory's energy.", "known_errors": ["Against 15 barriers of small molecules on Ru, Rh, Ir and NiAl, derived from measurements (three are those of functionals that match molecular beams, one of them RPBE), the mean absolute error was 0.41 eV (46% of the mean size) in rev-vdW-DF2, 0.50 (55%) in r²SCAN+rVV10, 0.35 (39%) in optB88-vdW and 0.16 (18%) in RPBE. On average rev-vdW-DF2 put the 7 from the gas 0.56 eV (77%) too low, the 5 splittings on the surface 0.29 eV (31%) too low and the 3 recombinations 0.28 eV (22%) too high. In rev-vdW-DF2, 29 differences between them of over 0.2 eV (0.87 on average) were 58% off, and 86% had the right sign. So rev-vdW-DF2 missed our pass mark (0.2 eV and 25%, with differences under 50% off and 85% right in sign). RPBE met it. Trends between faces are barely tested. No measured case had a halogen, a precursor or a large ligand, or was on Mo or a silicide.", "A random 162 steps were searched again on PET-MAD alone, about three times as hard and from another seed. In rev-vdW-DF2 its top was over 0.1 eV lower (about 14% of a typical barrier) in 24, and that much higher in 11. Only 10 of the lower ones were converged saddles that lead to the products, and those were at most 0.5 eV lower.", "As a test of the program alone, VASP made r²SCAN+rVV10 single points on the same structures for 1099 steps of smaller fragments without spin. Its barriers differed from our DFT code's by a mean 0.004 eV (0.6% of their mean size), and by at most 0.03."], "outcome": "The top is a saddle that was converged on DFT's forces, with a negative curvature along its mode. DFT relaxations from its two sides gave the structures before and after it. Those could stop at 0.05 eV/Å, so either may be a shelf and no true minimum.", "top_above_the_reactants_eV": {"rev-vdW-DF2": 1.15, "r²SCAN+rVV10": 1.22, "optB88-vdW": 1.11, "RPBE": 1.19, "range": "0.11 eV, 9% of their mean size (0.11 eV without RPBE)"}, "reaction_energy_eV": {"rev-vdW-DF2": 0.49, "r²SCAN+rVV10": 0.55, "optB88-vdW": 0.46, "RPBE": 0.55, "range": "0.09 eV, 18% of their mean size (0.09 eV without RPBE)", "signs": "agree"}, "rates": {"about": "By transition-state theory, at kT/h over the highest in free energy of the top and the two sides, with no tunnelling, diffusion or count of equivalent paths. Where two fragments meet, a constant is per site, and is to be multiplied by both coverages. The adsorbate's atoms vibrate harmonically on a rigid slab, with imaginary modes and those under 50 cm⁻¹ raised to that, which understates the entropy of what is loosely bound.", "°C": [200, 300, 400], "forward": {"rev-vdW-DF2_zero_point_change_to_the_top_eV": -0.17, "rev-vdW-DF2_prefactor_over_the_top_at_300_°C_per_s": "1.4e+13", "log10_rate_constant_per_s": {"rev-vdW-DF2": [2.6, 4.5, 5.9], "r²SCAN+rVV10": [1.8, 3.9, 5.3], "optB88-vdW": [3.1, 4.9, 6.2], "RPBE": [2.2, 4.2, 5.6], "range": [1.3, 1.0, 0.9], "range_without_RPBE": [1.3, 1.0, 0.9]}}, "backward": {"rev-vdW-DF2_zero_point_change_to_the_top_eV": -0.02, "rev-vdW-DF2_prefactor_over_the_top_at_300_°C_per_s": "8.7e+12", "log10_rate_constant_per_s": {"rev-vdW-DF2": [6.1, 7.3, 8.2], "r²SCAN+rVV10": [5.9, 7.2, 8.1], "optB88-vdW": [6.2, 7.4, 8.3], "RPBE": [6.3, 7.5, 8.3], "range": [0.4, 0.3, 0.2], "range_without_RPBE": [0.3, 0.2, 0.2]}}}, "in_rev-vdW-DF2": {"apart": {"CH2CHCC*": "C to 2 Al and 1 Ta; C to 1 Al and 1 Ta; C to 1 Al (×2)", "CHCHCC*": "C to 2 Al and 1 Ta; C to 1 Ta; C to 2 Al", "H*": "H to 2 Al"}, "along_the_path": {"before": {"eV_against_the_top_on_the_structures_mesh": -1.14, "parting_C5–H6_Å": 1.11, "bonded": "C to 2 Al and 1 Ta; C to 1 Al and 1 Ta; C to 1 Al (×2)"}, "top": {"eV_against_the_top_on_the_structures_mesh": 0.0, "parting_C5–H6_Å": 1.68, "bonded": "C to 2 Al and 1 Ta; C to 1 Ta; C to 1 Al; H to 1 Al"}, "after": {"eV_against_the_top_on_the_structures_mesh": -0.79, "parting_C5–H6_Å": 3.01, "bonded": "C to 2 Al and 1 Ta; C to 1 Ta; C to 2 Al; H to 2 Al"}}, "at_the_top": {"bonds_to_the_slab_Å": {"C1–Al(s)": [1.92, 1.99], "C1–Ta(s)": [2.46], "C2–Ta(s)": [2.39], "C5–Al(s)": [1.97], "H6–Al(s)": [1.78]}, "own_bonds_Å": {"C1–C2": 1.34, "C2–C3": 1.4, "C3–H4": 1.1, "C3–C5": 1.4, "C5–H7": 1.1}, "bader_charge_e": -2.87, "bader_charges_e": {"C1": -1.43, "C2": -0.39, "C3": -0.0, "H4": 0.03, "C5": -0.6, "H6": -0.51, "H7": 0.03}, "work_function_eV": {"clean": 4.01, "with_it": 4.1}, "d_band_centre_of_the_bonded_atoms_when_clean_eV": 0.47, "largest_move_of_a_slab_atom_Å": 0.23, "wavenumbers_cm-1": "702i 107 234 249 298 386 424 502 518 565 679 792 819 946 1058 1098 1253 1391 1577 2992 3048", "structure_Å": "C1 0.00 0.00 0.92; C2 -0.40 -1.23 1.24; C3 -0.94 -1.97 2.30; H4 -0.96 -1.48 3.29; C5 -1.51 -3.22 2.06; H6 -3.08 -3.11 1.47; H7 -1.84 -3.84 2.90; Ta(s) -0.07 -1.35 -1.13; Al(s) -1.54 0.90 0.06; Al(s) 1.48 0.90 0.09; Al(s) -1.44 -3.63 0.14; Al(s) -4.17 -3.48 0.11"}}, "run_times": ["a search for a fragment's poses with the learned potential PET-MAD (91 atoms): 527 s on 16 vCPUs (AMD EPYC).", "a search for a step's saddles with the learned potential PET-MAD (91 atoms): 626 s on 16 vCPUs (AMD EPYC).", "rev-vdW-DF2 search for a saddle and its ends in our DFT code, with the learned potential PET-MAD choosing the steps, 2 runs (91 atoms): 821 to 2,133 s each on 16 vCPUs (AMD EPYC, Intel Xeon).", "rev-vdW-DF2 relaxation of a slab in our DFT code (84 atoms): 35 s on 16 vCPUs (AMD EPYC).", "rev-vdW-DF2 single point on a slab in our DFT code, with a search for lower electronic states, 3 runs (84 to 91 atoms): 18 to 280 s each on 16 vCPUs (AMD EPYC).", "r²SCAN+rVV10 single point on a slab in our DFT code, with a search for lower electronic states, 2 runs (84 to 91 atoms): 126 to 361 s each on 16 vCPUs (AMD EPYC, Intel Xeon).", "optB88-vdW single point on a slab in our DFT code, with a search for lower electronic states, 2 runs (84 to 91 atoms): 29 to 66 s each on 16 vCPUs (AMD EPYC, Intel Xeon).", "RPBE single point on a slab in our DFT code, with a search for lower electronic states, 2 runs (84 to 91 atoms): 28 to 45 s each on 16 vCPUs (AMD EPYC).", "searches for saddles and their ends with a learned potential, and not DFT (91 atoms): 16 s on one shared H100.", "rev-vdW-DF2 force constants of an adsorbate by finite differences in our DFT code, 2 runs (91 atoms): 292 to 599 s each on 16 vCPUs (AMD EPYC)."]}